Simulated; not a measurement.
{"formula": "WPd6Au", "space_group": "P4/mmm", "property": "relaxed structure and formation energy", "method": {"name": "r²SCAN", "program": "dft", "known_error": "On alloys and other crystals with few anions or none in our tests, it missed measured formation enthalpies by 0.05 eV per atom and volumes by 1.5% on average. Its competing phases and elements may have used any of our builds. Put on one zero, their energies agreed within 0.13 meV per atom in nine of ten, but about one magnetic run in fifty ended in another state."}, "notes": ["A learned potential took the relaxation's first steps, and DFT finished it. No distortion of lower symmetry was looked for, except any that an order of spins or orbitals brings, so the crystal may be unstable against one.", "The values with spin–orbit coupling rest on a further run, with no atom moved. All the others leave it out.", "The hull is built from a list of measured and predicted phases of these elements, in the same method. Most of those were relaxed by a learned potential and then loosely by DFT, which in a few left the potential's cell as it was.", "In our tests the cohesive energies of 22 transition metals missed by 0.4 eV per atom on average, and a compound carries its elements' errors in proportion.", "The states at the Fermi level are averaged over about 0.1 eV.", "A label such as Pd1 counts that element's sites, in the structure's order.", "The formation energy is relative to bcc W, fcc Pd (ferromagnetic in r²SCAN, unlike the real metal; the moments lower that metal by about 10 meV per Pd atom) and fcc Au.", "Our list of phases has no other structure of this formula, so none was compared."], "structure": {"cell": {"a": 3.933, "c": 7.862}, "sites": [["W", "1a", 0, 0, 0], ["Pd", "1c", 0.5, 0.5, 0], ["Pd", "1d", 0.5, 0.5, 0.5], ["Pd", "4i", 0, 0.5, 0.2357], ["Au", "1b", 0, 0, 0.5]], "relaxed_in": "r²SCAN", "before_relaxation": {"source": "a calculated one from the Open Quantum Materials Database", "space_group": "P4/mmm", "cell": {"a": 3.961, "c": 7.909}, "sites": [["W", "1a", 0, 0, 0], ["Pd", "1c", 0.5, 0.5, 0], ["Pd", "1d", 0.5, 0.5, 0.5], ["Pd", "4i", 0, 0.5, 0.2359], ["Au", "1b", 0, 0, 0.5]]}}, "values": {"formation_energy_eV_per_atom": -0.11, "energy_above_hull_meV_per_atom": 0, "cohesive_energy_eV_per_atom": 4.61, "band_gap_eV": 0.0, "states_at_fermi_level_per_eV_per_atom": 0.34, "unenhanced_sommerfeld_coefficient_mJ_per_K2_per_mol_of_atoms": 0.79, "density_g_per_cm3": 13.92, "volume_Å3_per_atom": 15.2, "magnetic_order": "none", "formation_energy_with_spin_orbit_eV_per_atom": -0.108, "band_gap_with_spin_orbit_eV": 0.0, "states_at_fermi_level_with_spin_orbit_per_eV_per_atom": 0.35, "dimensions_of_bonding": 3, "is_polar": false, "nearest_neighbours_Å": {"Pd–Pd": 2.7, "W–Pd": 2.7, "Pd–Au": 2.78}, "neighbours": {"W": "12 Pd (8 at 2.70 and 4 at 2.78 Å) [cuboctahedron]", "Pd1": "8 Pd at 2.70 Å and 4 W at 2.78 Å [cuboctahedron]", "Pd2": "4 Au at 2.78 Å and 8 Pd at 2.86 Å [cuboctahedron]", "Pd3": "2 W at 2.70 Å, 8 Pd (2 at 2.70, 4 at 2.78 and 2 at 2.86 Å) and 2 Au at 2.86 Å [cuboctahedron]", "Au": "12 Pd (4 at 2.78 and 8 at 2.86 Å) [cuboctahedron]"}, "shortest_distances_of_other_pairs_Å": {"W–Au": 3.93, "W–W": 3.93, "Au–Au": 3.93}, "lowest_mixture_of_other_formulas": [{"formula": "WPd8", "space_group": "I4/mmm", "share_of_atoms": 0.703, "formation_energy_eV_per_atom": -0.107, "structure_is_from": "Alexandria"}, {"formula": "PdAu", "space_group": "I4_1/amd", "share_of_atoms": 0.25, "formation_energy_eV_per_atom": -0.111, "structure_is_from": "our own calculations"}, {"formula": "W", "share_of_atoms": 0.047}], "energy_above_that_mixture_meV_per_atom": -7}, "notes_on_the_results": {"notes": ["The relaxed crystal is itself among the listed phases, one from OQMD.", "No lower state came from starting with parallel or opposed spins."]}, "run_times": {"relaxation_and_ground_state": ["The learned potential PET-MAD, first guess at the structure, which DFT may not use (8 atoms): 8 s on 4 vCPUs (Intel Xeon).", "r²SCAN single point, 11 runs: from 7 s (8 atoms, 64 k-points, spin-polarised) to 30 s (16 atoms, 196 k-points, spin-polarised, light settings) on 4 vCPUs (AMD EPYC), summing to 2.6 min.", "r²SCAN single point (16 atoms, 150 k-points, spin-polarised, light settings): 11 s on 16 vCPUs (AMD EPYC).", "r²SCAN relaxation (8 atoms, 294 k-points, 6 steps): 18 s on 4 vCPUs (AMD EPYC).", "r²SCAN relaxation (8 atoms, 810 k-points, 4 steps): 11 s on 16 vCPUs (AMD EPYC).", "r²SCAN single point with band energies (8 atoms, 384 k-points, bands at 186 k-points): 22 s on 4 vCPUs (AMD EPYC).", "r²SCAN single point with density of states (8 atoms, 144 k-points, 1,152-point k-mesh for the density of states): 18 s on 4 vCPUs (AMD EPYC).", "r²SCAN+SOC single point with density of states (8 atoms, 144 k-points, 1,152-point k-mesh for the density of states): 18 s on 16 vCPUs (AMD EPYC).", "Together these used 25 vCPU-minutes."]}}